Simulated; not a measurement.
{"step": "Si2H6* → 2 SiH3*", "covered_by": "CO*, 4 in the cell, or 3.6 a nm²", "face": "CoSi₂(111)", "about": "Part of a network of reactions for the thermal atomic layer deposition of CoSi2 on itself. The slab was cut from the crystal at rev-vdW-DF2's lattice (a = 5.349 Å), and is 10.7 Å thick, with its lowest 50% of atoms held and Si outermost. In rev-vdW-DF2 it had the lowest surface energy of 18 endings of 9 low-index faces that aren't polar, each in its smallest cell, at chemical potentials midway between those of the film's equilibria with its two neighbouring solids. In rev-vdW-DF2's tests of this slab with Cl, CO and an adatom, a finer k-mesh than the energies' moved an energy of adsorption by up to 0.02 eV (1.6%), a wider cell (where the site was the same) by 0.01 eV (1.2%), and more held layers by 0.09 eV (7.5%), where the percentages are of those energies' mean size.", "method": "Plane-wave PAW DFT in our DFT code. rev-vdW-DF2 made the structures and vibrations, from starts that learned potentials proposed, and r²SCAN+rVV10, optB88-vdW and RPBE are single points on those structures. optB88-vdW is close kin to rev-vdW-DF2, so their agreement shows little. RPBE has no dispersion, so it binds large fragments too weakly, to the slab and to each other. A star marks what is adsorbed. Energies are electronic, with no zero-point energy unless they say so. PET-MAD ran with D3 dispersion. The slab is Co36Si72, with its lowest 54 atoms held, in a cell of 1.12 nm² by 30 Å, with a dipole correction. Its k-mesh is 2×2 shifted for structures and 3×3 shifted for energies, which are extrapolated from a Gaussian smearing of 0.2 eV. Each energy had a search for lower electronic states. rev-vdW-DF2's also tested for a magnet, and the other methods have spin only where it found one. In a bond or a structure the slab's atoms are marked (s) and the layer's (l), and z is from the slab's highest atom under the layer alone. Atoms count as bonded within 1.22 times the sum of their covalent radii plus 0.1 Å, and hollows of different stacking aren't told apart. Wavenumbers are with the slab held still, so by the reduced mass the stretch of a bond to one of its atoms is too low, by up to about half where that atom is much the lighter. The layer is held still too, so the stretch of a heavy atom's bond to one of its light atoms can be several times too low. The layer's copies are spectators, and whatever the equation names is added to them. Every structure has that same count, which stay whole on the slab but are arranged anew, and its energy is taken against the layer alone, as its own search arranged it, which needn't be the lowest way. What is added can squeeze the spectators into the rest of a small cell, which can cost more than on a wide face at this coverage. Only a metal atom that is added, bare or in a complex, may bond to spectators, and not if one of its ligands is their like. Any other bond to one counts as another species, and so as another step. Whether such a layer would form, or last at a process's temperature, isn't tested here. Each reactant and product is at its lowest found, in a cell of its own with the whole layer. But Si2H6* was sought by landing the free molecule, so a lower form may lie behind a barrier. A path may pass through such a form, and the values still count from the given one.", "the_layer_alone_in_rev-vdW-DF2": {"copies_by_their_bonds": {"C to 1 Co": 4}}, "search": "The learned potential PET-MAD began 18 scans and 40 guesses with the bonds half made, tried tops in 112 further arrangements of the spectators, and refined the lowest. DFT tried 1 of its lowest paths, and a lower one may exist. Moves between sites, of the spectators too, are taken to be faster than the step.", "known_errors": ["Against 15 barriers of small molecules on Ru, Rh, Ir and NiAl, derived from measurements (three are those of functionals that match molecular beams, one of them RPBE), the mean absolute error was 0.41 eV (46% of the mean size) in rev-vdW-DF2, 0.50 (55%) in r²SCAN+rVV10, 0.35 (39%) in optB88-vdW and 0.16 (18%) in RPBE. On average rev-vdW-DF2 put the 7 from the gas 0.56 eV (77%) too low, the 5 splittings on the surface 0.29 eV (31%) too low and the 3 recombinations 0.28 eV (22%) too high. In rev-vdW-DF2, 29 differences between them of over 0.2 eV (0.87 on average) were 58% off, and 86% had the right sign. So rev-vdW-DF2 missed our pass mark (0.2 eV and 25%, with differences under 50% off and 85% right in sign). RPBE met it. Trends between faces are barely tested. No measured case had a halogen, a precursor or a large ligand, or was on Mo or a silicide.", "That check is of clean faces. Among spectators only two values were checked, water's binding among O on Ru and CO's barrier to burning among O on Rh (with 0.44 of a layer, against the measured 0.5), and the mean absolute error was 0.18 eV (20% of the mean size) in rev-vdW-DF2, 0.33 (37%) in r²SCAN+rVV10, 0.18 (21%) in optB88-vdW and 0.27 (30%) in RPBE. These are too few for a pass.", "A lower arrangement may exist. A fragment that is no step's reactant has seldom had such a start.", "Of 161 random states and tops on covered faces, a search twice as long from another seed found one lower by over 0.1 eV for 29 (18%), by 1.12 eV at most, and only a higher one for 25. It found one for 1 of the 2 that had none.", "In 14 random cases with no spin in the narrower cells, VASP's r²SCAN+rVV10 gave the saddles' heights over their two ends within 0.008 eV of this program's on average (1.0% of their mean size), and 0.04 eV at worst."], "outcome": "The top is a saddle that was converged on DFT's forces, with a negative curvature along its mode. DFT relaxations from its two sides gave the structures before and after it. Those could stop at 0.05 eV/Å, so either may be a shelf and no true minimum.", "top_above_the_reactants_eV": {"covered": {"rev-vdW-DF2": 1.16, "r²SCAN+rVV10": 1.19, "optB88-vdW": 1.27, "RPBE": 1.5, "range": "0.34 eV, 27% of their mean size (0.11 eV without RPBE)"}, "clean": {"rev-vdW-DF2": 0.75, "r²SCAN+rVV10": 0.72, "optB88-vdW": 0.87, "RPBE": 0.98}}, "top_above_the_free_molecule_eV": {"covered": {"rev-vdW-DF2": 0.77, "r²SCAN+rVV10": 0.81, "optB88-vdW": 0.76, "RPBE": 1.7, "range": "0.94 eV, 93% of their mean size (0.05 eV without RPBE)", "signs": "agree"}, "clean": {"rev-vdW-DF2": 0.4, "r²SCAN+rVV10": 0.39, "optB88-vdW": 0.44, "RPBE": 1.17}}, "top_above_the_products_eV": {"covered": {"rev-vdW-DF2": 2.03, "r²SCAN+rVV10": 2.38, "optB88-vdW": 1.93, "RPBE": 1.92, "range": "0.46 eV, 22% of their mean size (0.45 eV without RPBE)"}, "clean": {"rev-vdW-DF2": 2.27, "r²SCAN+rVV10": 2.54, "optB88-vdW": 2.19, "RPBE": 2.21}}, "reaction_energy_eV": {"covered": {"rev-vdW-DF2": -0.87, "r²SCAN+rVV10": -1.18, "optB88-vdW": -0.66, "RPBE": -0.43, "range": "0.75 eV, 96% of their mean size (0.52 eV without RPBE)", "signs": "agree"}, "clean": {"rev-vdW-DF2": -1.53, "r²SCAN+rVV10": -1.82, "optB88-vdW": -1.32, "RPBE": -1.23}}, "rise_of_the_top_from_the_clean_face_eV": {"rev-vdW-DF2": 0.37, "r²SCAN+rVV10": 0.42, "optB88-vdW": 0.32, "RPBE": 0.52, "range": "0.20 eV, 49% of their mean size (0.10 eV without RPBE)", "signs": "agree"}, "rates": {"about": "By transition-state theory, at kT/h over the highest in free energy of the top and the two sides, with no tunnelling, diffusion or count of equivalent paths. Where two fragments meet, a constant is per site, and is to be multiplied by both coverages. The adsorbate's atoms vibrate harmonically on a rigid slab, with imaginary modes and those under 50 cm⁻¹ raised to that, which understates the entropy of what is loosely bound. They leave out the layer's own vibrations and the entropy of its arrangements.", "°C": [200, 300, 400], "forward": {"rev-vdW-DF2_zero_point_change_to_the_top_eV": 0.0, "rev-vdW-DF2_prefactor_over_the_top_at_300_°C_per_s": "2.5e+11", "log10_rate_constant_per_s": {"rev-vdW-DF2": [-1.0, 1.2, 2.7], "r²SCAN+rVV10": [-1.3, 0.9, 2.5], "optB88-vdW": [-2.1, 0.2, 1.9], "RPBE": [-4.5, -1.7, 0.2], "range": [3.5, 2.9, 2.5], "range_without_RPBE": [1.1, 1.0, 0.8]}}, "backward": {"rev-vdW-DF2_zero_point_change_to_the_top_eV": -0.01, "rev-vdW-DF2_prefactor_over_the_top_at_300_°C_per_s": "7.7e+12", "log10_rate_constant_per_s": {"rev-vdW-DF2": [-8.7, -4.9, -2.3], "r²SCAN+rVV10": [-12.4, -7.9, -4.8], "optB88-vdW": [-7.7, -4.1, -1.5], "RPBE": [-7.5, -4.0, -1.4], "range": [4.9, 3.9, 3.4], "range_without_RPBE": [4.7, 3.8, 3.3]}}, "from_the_gas": {"about": "Of an ideal gas that is trapped at every collision, and then either leaves or takes this step, on 15 sites a nm². It assumes a free way to where the path begins, which may be a ready hole in the layer, so the real chance may be orders of magnitude lower.", "collisions_per_site_and_s_at_10_Pa": [10000.0, 9300.0, 8600.0], "log10_chance_per_collision_if_the_way_in_is_free": {"rev-vdW-DF2": [-12.5, -10.9, -9.8], "r²SCAN+rVV10": [-12.9, -11.2, -10.0], "optB88-vdW": [-12.5, -10.9, -9.7], "RPBE": [-22.4, -19.1, -16.7], "range": [9.9, 8.2, 7.0], "range_without_RPBE": [0.4, 0.3, 0.3]}}}, "in_rev-vdW-DF2": {"apart": {"Si2H6*": "it lies clear of the slab", "SiH3*": "Si to 1 Co and 3 Si"}, "along_the_path": {"before": {"eV_against_the_top_on_the_structures_mesh": -1.0, "parting_Si1–Si5_Å": 2.35, "bonded": "it lies clear of the slab"}, "top": {"eV_against_the_top_on_the_structures_mesh": 0.0, "parting_Si1–Si5_Å": 2.62, "bonded": "Si to 1 Si (×2)"}, "after": {"eV_against_the_top_on_the_structures_mesh": -1.5, "parting_Si1–Si5_Å": 3.36, "bonded": "Si to 1 Si; Si to 1 Co and 2 Si"}}, "at_the_top": {"bonds_to_the_slab_Å": {"Si1–Si(s)": [2.58], "Si5–Si(s)": [2.72]}, "own_bonds_Å": {"Si1–H2": 1.49, "Si1–H3": 1.5, "Si1–H4": 1.49, "Si1–Si5": 2.62, "Si5–H6": 1.49, "Si5–H7": 1.51, "Si5–H8": 1.49}, "bader_charge_e": 0.12, "bader_charges_e": {"Si1": 1.96, "H2": -0.65, "H3": -0.63, "H4": -0.64, "Si5": 1.98, "H6": -0.64, "H7": -0.63, "H8": -0.63}, "work_function_eV": {"the_layer_alone": 5.38, "with_it": 5.09}, "wavenumbers_cm-1": "211i 67 74 95 129 194 264 358 450 472 497 550 767 809 862 880 911 971 2035 2119 2128 2151 2173 2180", "to_the_nearest_spectators_Å": ["H2–C(l) 2.37", "H6–O(l) 2.97", "Si5–O(l) 4.13"], "structure_Å": "Si1 0.00 0.00 2.51; H2 1.11 -0.67 1.78; H3 -0.64 -1.03 3.38; H4 0.55 1.16 3.28; Si5 -2.42 1.00 2.45; H6 -3.03 2.35 2.42; H7 -1.85 0.94 3.85; H8 -3.40 -0.13 2.35; Si(s) -1.02 0.47 0.18; C(l) 3.10 -1.91 1.44; O(l) -4.70 4.79 2.63; O(l) -6.52 1.47 2.63"}}, "notes": ["In RPBE the reactant lies above the free molecule at this structure, so barriers and rates from that state mean little there."], "run_times": ["a search for a fragment's layers with the learned potential PET-MAD (144 atoms): 5,457 s on 16 vCPUs (AMD EPYC).", "anneals by molecular dynamics, and relaxations with a learned potential, and not DFT (116 atoms): 148 s on one shared H100.", "relaxations with a learned potential, and not DFT (116 atoms): 1 s on one shared H100.", "rev-vdW-DF2 relaxation of a slab in our DFT code, 4 runs (116 atoms): 117 to 243 s each on 16 vCPUs (AMD EPYC, Intel Xeon).", "rev-vdW-DF2 single point on a slab in our DFT code, with a search for lower electronic states, 4 runs (116 to 124 atoms): 44 to 1,006 s each on 16 vCPUs (AMD EPYC, Intel Xeon).", "a search for a fragment's poses with the learned potential PET-MAD (116 atoms): 354 s on 16 vCPUs (AMD EPYC).", "a search for a step's saddles with the learned potential PET-MAD, 2 runs (116 to 124 atoms): 2,392 to 5,717 s each on 16 vCPUs (AMD EPYC).", "a search for a fragment's poses among spectators with the learned potential PET-MAD (124 atoms): 470 s on 16 vCPUs (AMD EPYC).", "rev-vdW-DF2 search for a saddle and its ends in our DFT code, with the learned potential PET-MAD choosing the steps (124 atoms): 610 s on 16 vCPUs (AMD EPYC).", "r²SCAN+rVV10 single point on a slab in our DFT code, with a search for lower electronic states, 2 runs (116 to 124 atoms): 261 to 807 s each on 16 vCPUs (AMD EPYC, Intel Xeon).", "optB88-vdW single point on a slab in our DFT code, with a search for lower electronic states, 2 runs (116 to 124 atoms): 96 to 160 s each on 16 vCPUs (AMD EPYC, Intel Xeon).", "RPBE single point on a slab in our DFT code, with a search for lower electronic states, 2 runs (116 to 124 atoms): 39 to 83 s each on 16 vCPUs (AMD EPYC).", "rev-vdW-DF2 force constants of an adsorbate by finite differences in our DFT code, 2 runs (124 atoms): 376 to 510 s each on 16 vCPUs (AMD EPYC, Intel Xeon)."]}